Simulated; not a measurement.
{"formula": "La2RhAl", "space_group": "Amm2", "property": "orbital make-up of the electronic states", "method": {"name": "r²SCAN, with Löwdin's projections of the states", "program": "our DFT code", "known_error": "In our tests on 61 crystals, our DFT code and VASP agreed within 0.05 eV on a centre and 1 point on a share nine times in ten, but another choice of orbitals often changes a share by 10 to 60% of itself, and typically moves a centre by 0.1 eV, or by 0.3 for an early metal's d and 0.7 for a metal's p."}, "notes": ["Our DFT code projects the states on free atoms' orbitals, made orthogonal by Löwdin's method, and our own script averages over energy, so counts and shares are approximate.", "A shell's centre is the mean energy of the middle 80% of its filled states, over all its element's atoms, and its marks are the means around their 10% and 90% points. Its count includes its share of the bonds, so a formally empty shell has one too.", "Energies are from the Fermi level, and states are counted down to −12 eV, or −17 for La 5d and Al 3p. A shell may have gaps between its marks, so its centre is a mean and needn't be a level. Weight in a distant band can pull a mark far out, and the centre too.", "Densities of states are of both spins, and are converged to about 5%, except beside narrow peaks and in dips. Those at the Fermi level are averaged over about 0.1 eV, so beside a steep edge they take in its tail.", "The rest of the states lies in shells that aren't named, such as most elements' outer s, or in no orbital, as between the atoms. Most metals' empty p shells aren't projected on, so their neighbours' counts and shares take in part of that weight.", "The d shell of La is wide enough to take in part of the neighbours' states, so its weight in the filled states and at the Fermi level can be too high.", "The f shell of La is empty in the free atom, so its count is mixed in from other states, and its weight in the filled states and at the Fermi level depends much on the projection."], "structure": {"cell": {"a": 3.974, "b": 4.861, "c": 10.838}, "sites": [["La", "2a", 0, 0, 0], ["La", "2b", 0.5, 0, 0.2979], ["Rh", "2a", 0, 0, 0.751], ["Al", "2b", 0.5, 0, 0.6035]], "relaxed_in": "r²SCAN", "starting_structure": "a calculated one from the Alexandria database"}, "values": {"filled_shells": {"La 5d": {"electrons_per_atom": 2.2, "centre_eV": -1.69, "lower_mark_eV": -4.1, "upper_mark_eV": -0.2}, "La 4f": {"electrons_per_atom": 0.2, "centre_eV": -1.54, "lower_mark_eV": -3.2, "upper_mark_eV": -0.2}, "Rh 4d": {"electrons_per_atom": 8.4, "centre_eV": -2.53, "lower_mark_eV": -3.2, "upper_mark_eV": -1.5}, "Al 3p": {"electrons_per_atom": 2.0, "centre_eV": -1.84, "lower_mark_eV": -3.5, "upper_mark_eV": -0.4}}, "states_at_the_fermi_level_per_eV_per_atom": 0.8, "mean_states_per_eV_per_atom_in_ranges_from_the_fermi_level": {"−1.5 to 0 eV": 0.71, "−0.3 to 0 eV": 0.9, "0 to 0.3 eV": 0.61, "0 to 1.5 eV": 1.05}, "shares_at_the_fermi_level_percent": {"La 5d": 58, "Al 3p": 16, "Rh 4d": 9, "La 4f": 5, "the rest": 11}, "states_at_the_fermi_level_per_eV_per_atom_of_its_element": {"La 5d": 0.94, "La 4f": 0.085, "Rh 4d": 0.29, "Al 3p": 0.51}}, "ground_state": {"method": "r²SCAN", "program": "our DFT code", "energy_above_hull_meV_per_atom": 84, "magnetic_order": "none"}, "notes_on_the_results": {"notes": ["Within 1.5 eV of the Fermi level the density of states, per eV and atom and averaged over about 0.1 eV, is highest (1.36) at +1.10 eV. Within 1.5 eV of the Fermi level it is lowest (0.25) at −1.30 eV."]}, "run_times": {"this_property": ["Our DFT code, r²SCAN single point with density of states (4 atoms, 576 k-points, 3,825-point k-mesh for the density of states): 42 s on 16 vCPUs (Intel Xeon)."]}}